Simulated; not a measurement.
{"material": "amorphous Sc₀.₉Nd₀.₁O₁.₅ on GaN", "family": "amorphous insulators on GaN and silicon carbide", "design": {"channel": "GaN", "host": "Sc", "guest": "Nd", "share": 0.1, "nitrogen": 0}, "what": "one periodic stack of partly crystallised Sc₀.₉Nd₀.₁O₁.₅ and GaN(0001), with two interfaces", "formula": "Ga120Nd4Sc40H18N120O75", "method": "Quenched from the melt with the learned potential PET-MAD, and partly relaxed in r²SCAN (our DFT code) with the channel's inner planes held. The barriers use this stack's line-up, HSE06 edges for the channel, and dielectric-dependent PBE0 edges for the vibrating glass. The channel is two mirrored halves, whose backs are capped with hydrogen and face each other across a gap.", "check_against_measurements": {"summary": "Barriers for holes were compared with 18 photoemission values from three groups, mostly of simple oxides on GaN. A change of insulator within one group's values was 0.63 eV off, against 1.03 eV for predicting no change, but among the metal oxides alone it was hardly better than predicting no change. Barriers for electrons failed the same check (1.6 eV off, no better than no change), and oxynitrides, the interface's own dipole and the other properties are unchecked.", "properties": {"barrier for holes": {"bar": "missed, with an error in a change of 0.63 eV, where 0.5 was allowed and predicting no change gives 1.03", "least_change_taken_as_resolved": "0.65 eV"}}, "failed": {"barrier for electrons": "an error in a change of 1.63 eV, against a bar of 0.50 and 1.60 for predicting no change"}}, "known_limit": "Against 12 measured cases on GaN and SiC, ten of this method's conduction edges were within about 0.8 eV, as often high as low. MgO's was about 3 eV too low, and that of an oxide of Al and Ti 1.5 eV too high. So a change in the barrier for electrons between insulators was no better than predicting none. Where our DFT code holds a lanthanide's 4f shell in the core, it uses pslibrary's PAW files with an added f projector. That projector was set by agreement with VASP, so a repeat in VASP isn't wholly independent.", "caveats": ["The learned potential treated Nd as La. DFT has Nd with its 4f shell in the core, so the edges leave out any 4f levels.", "By our own rule, a cell is partly crystallised if its cations' strongest Bragg peak is over half a perfect crystal's. Glassy ones have 0.15 to 0.4 of it, and some lie between.", "The hybrid's gaps of these glasses can miss those of real films by about 2 eV either way. Silica's is 9.9 eV against a measured 8.9 (Afanas'ev and Stesmans, 2000), and MgO's barriers on GaN are 2.3 eV for holes and 0.1 for electrons, against a measured 1.2 and 2.8 (Supardan and colleagues, 2019)."], "quench_ps": 13.8, "partly_crystallised": true, "strongest_bragg_peak_of_the_cations": 0.513, "barriers_ev": {"electrons": 1.934, "holes": 0.745}, "r2scan_gap_at_one_k_point_ev": 2.398, "largest_force_left_ev_angstrom": 0.087, "structure_from_learned_potential": {"lattice_angstrom": [[9.567, 5.524, 0.0], [-9.567, 5.524, 0.0], [0.0, 0.0, 46.729]], "sites_fractional": [["Ga", 0.9942, 0.497, 0.5988], ["Ga", 0.1607, 0.8411, 0.5999], ["Ga", 0.9957, 0.0009, 0.6008], ["Ga", 0.1598, 0.3325, 0.6007], ["Ga", 0.3385, 0.6687, 0.6003], ["Ga", 0.3325, 0.1696, 0.6013], ["Ga", 0.497, 0.5, 0.5923], ["Ga", 0.6657, 0.8377, 0.6032], ["Ga", 0.4968, 0.9968, 0.6036], ["Ga", 0.6591, 0.3277, 0.5999], ["Ga", 0.8317, 0.6712, 0.5992], ["Ga", 0.8297, 0.1671, 0.6019], ["N", 0.166, 0.6695, 0.5883], ["N", 0.3338, 0.0034, 0.5877], ["N", 0.1641, 0.1668, 0.5871], ["N", 0.3281, 0.4972, 0.5862], ["N", 0.5011, 0.8353, 0.5869], ["N", 0.4977, 0.3335, 0.5855], ["N", 0.6629, 0.6698, 0.5868], ["N", 0.8305, 0.0017, 0.5872], ["N", 0.6625, 0.164, 0.5873], ["N", 0.8265, 0.499, 0.5868], ["N", 0.9948, 0.8364, 0.5853], ["N", 0.9948, 0.3317, 0.586], ["Ga", 0.1668, 0.6675, 0.5455], ["Ga", 0.3345, 0.0006, 0.5456], ["Ga", 0.1662, 0.1662, 0.5453], ["Ga", 0.3304, 0.4995, 0.5438], ["Ga", 0.5011, 0.8347, 0.5454], ["Ga", 0.4997, 0.3314, 0.5436], ["Ga", 0.6682, 0.6697, 0.5442], ["Ga", 0.8331, 0.0005, 0.5455], ["Ga", 0.6662, 0.1653, 0.5455], ["Ga", 0.8322, 0.4996, 0.5448], ["Ga", 1.0, 0.8345, 0.5442], ["Ga", 0.9987, 0.3322, 0.5447], ["N", 0.0, 0.5, 0.5312], ["N", 0.1667, 0.8333, 0.5312], ["N", 0.0, 0.0, 0.5312], ["N", 0.1667, 0.3333, 0.5312], ["N", 0.3333, 0.6667, 0.5312], ["N", 0.3333, 0.1667, 0.5312], ["N", 0.5, 0.5, 0.5312], ["N", 0.6667, 0.8333, 0.5312], ["N", 0.5, 0.0, 0.5312], ["N", 0.6667, 0.3333, 0.5312], ["N", 0.8333, 0.6667, 0.5312], ["N", 0.8333, 0.1667, 0.5312], ["Ga", 0.0, 0.5, 0.4893], ["Ga", 0.1667, 0.8333, 0.4893], ["Ga", 0.0, 0.0, 0.4893], ["Ga", 0.1667, 0.3333, 0.4893], ["Ga", 0.3333, 0.6667, 0.4893], ["Ga", 0.3333, 0.1667, 0.4893], ["Ga", 0.5, 0.5, 0.4893], ["Ga", 0.6667, 0.8333, 0.4893], ["Ga", 0.5, 0.0, 0.4893], ["Ga", 0.6667, 0.3333, 0.4893], ["Ga", 0.8333, 0.6667, 0.4893], ["Ga", 0.8333, 0.1667, 0.4893], ["N", 0.1667, 0.6667, 0.4756], ["N", 0.3333, 1.0, 0.4756], ["N", 0.1667, 0.1667, 0.4756], ["N", 0.3333, 0.5, 0.4756], ["N", 0.5, 0.8333, 0.4756], ["N", 0.5, 0.3333, 0.4756], ["N", 0.6667, 0.6667, 0.4756], ["N", 0.8333, 1.0, 0.4756], ["N", 0.6667, 0.1667, 0.4756], ["N", 0.8333, 0.5, 0.4756], ["N", 0.0, 0.8333, 0.4756], ["N", 1.0, 0.3333, 0.4756], ["Ga", 0.1667, 0.6667, 0.4337], ["Ga", 0.3333, 1.0, 0.4337], ["Ga", 0.1667, 0.1667, 0.4337], ["Ga", 0.3333, 0.5, 0.4337], ["Ga", 0.5, 0.8333, 0.4337], ["Ga", 0.5, 0.3333, 0.4337], ["Ga", 0.6667, 0.6667, 0.4337], ["Ga", 0.8333, 1.0, 0.4337], ["Ga", 0.6667, 0.1667, 0.4337], ["Ga", 0.8333, 0.5, 0.4337], ["Ga", 0.0, 0.8333, 0.4337], ["Ga", 1.0, 0.3333, 0.4337], ["N", 0.0, 0.5, 0.42], ["N", 0.1667, 0.8333, 0.42], ["N", 0.0, 0.0, 0.42], ["N", 0.1667, 0.3333, 0.42], ["N", 0.3333, 0.6667, 0.42], ["N", 0.3333, 0.1667, 0.42], ["N", 0.5, 0.5, 0.42], ["N", 0.6667, 0.8333, 0.42], ["N", 0.5, 0.0, 0.42], ["N", 0.6667, 0.3333, 0.42], ["N", 0.8333, 0.6667, 0.42], ["N", 0.8333, 0.1667, 0.42], ["Ga", 0.0, 0.5, 0.3781], ["Ga", 0.1667, 0.8333, 0.3781], ["Ga", 0.0, 0.0, 0.3781], ["Ga", 0.1667, 0.3333, 0.3781], ["Ga", 0.3333, 0.6667, 0.3781], ["Ga", 0.3333, 0.1667, 0.3781], ["Ga", 0.5, 0.5, 0.3781], ["Ga", 0.6667, 0.8333, 0.3781], ["Ga", 0.5, 0.0, 0.3781], ["Ga", 0.6667, 0.3333, 0.3781], ["Ga", 0.8333, 0.6667, 0.3781], ["Ga", 0.8333, 0.1667, 0.3781], ["N", 0.1667, 0.6667, 0.3644], ["N", 0.3333, 1.0, 0.3644], ["N", 0.1667, 0.1667, 0.3644], ["N", 0.3333, 0.5, 0.3644], ["N", 0.5, 0.8333, 0.3644], ["N", 0.5, 0.3333, 0.3644], ["N", 0.6667, 0.6667, 0.3644], ["N", 0.8333, 1.0, 0.3644], ["N", 0.6667, 0.1667, 0.3644], ["N", 0.8333, 0.5, 0.3644], ["N", 0.0, 0.8333, 0.3644], ["N", 1.0, 0.3333, 0.3644], ["H", 0.3333, 1.0, 0.3426], ["H", 0.1667, 0.1667, 0.3426], ["H", 0.3333, 0.5, 0.3426], ["H", 0.5, 0.8333, 0.3426], ["H", 0.6667, 0.6667, 0.3426], ["H", 0.6667, 0.1667, 0.3426], ["H", 0.8333, 0.5, 0.3426], ["H", 0.0, 0.8333, 0.3426], ["H", 1.0, 0.3333, 0.3426], ["Ga", 0.0018, 0.5016, 0.9996], ["Ga", 0.172, 0.835, 0.9988], ["Ga", 0.0051, 0.0033, 0.9995], ["Ga", 0.1689, 0.3329, 0.0014], ["Ga", 0.3385, 0.6689, 0.9998], ["Ga", 0.3367, 0.1661, 0.0011], ["Ga", 0.5036, 0.5016, 0.0026], ["Ga", 0.6703, 0.8342, 0.0002], ["Ga", 0.5033, 0.9992, 0.9996], ["Ga", 0.6715, 0.3318, 0.0004], ["Ga", 0.84, 0.6693, 0.0013], ["Ga", 0.8372, 0.168, 0.9992], ["N", 0.1701, 0.6679, 0.013], ["N", 0.337, 0.9991, 0.0135], ["N", 0.1693, 0.1671, 0.0144], ["N", 0.3355, 0.5012, 0.0142], ["N", 0.5038, 0.8329, 0.0139], ["N", 0.5046, 0.3334, 0.014], ["N", 0.6721, 0.6691, 0.0142], ["N", 0.837, 0.0016, 0.0132], ["N", 0.6699, 0.1652, 0.0135], ["N", 0.8369, 0.5013, 0.0141], ["N", 0.0065, 0.837, 0.0133], ["N", 0.0017, 0.3347, 0.0133], ["Ga", 0.1671, 0.667, 0.0551], ["Ga", 0.3337, 0.9994, 0.0554], ["Ga", 0.1667, 0.1663, 0.0559], ["Ga", 0.3333, 0.5004, 0.0559], ["Ga", 0.5004, 0.8332, 0.0556], ["Ga", 0.5008, 0.333, 0.0558], ["Ga", 0.6678, 0.6676, 0.056], ["Ga", 0.834, 0.0005, 0.0553], ["Ga", 0.6671, 0.1662, 0.0554], ["Ga", 0.834, 0.5, 0.0557], ["Ga", 0.0015, 0.8344, 0.0554], ["Ga", 0.9998, 0.3335, 0.0554], ["N", 0.0, 0.5, 0.0693], ["N", 0.1667, 0.8333, 0.0693], ["N", 0.0, 0.0, 0.0693], ["N", 0.1667, 0.3333, 0.0693], ["N", 0.3333, 0.6667, 0.0693], ["N", 0.3333, 0.1667, 0.0693], ["N", 0.5, 0.5, 0.0693], ["N", 0.6667, 0.8333, 0.0693], ["N", 0.5, 0.0, 0.0693], ["N", 0.6667, 0.3333, 0.0693], ["N", 0.8333, 0.6667, 0.0693], ["N", 0.8333, 0.1667, 0.0693], ["Ga", 0.0, 0.5, 0.1112], ["Ga", 0.1667, 0.8333, 0.1112], ["Ga", 0.0, 0.0, 0.1112], ["Ga", 0.1667, 0.3333, 0.1112], ["Ga", 0.3333, 0.6667, 0.1112], ["Ga", 0.3333, 0.1667, 0.1112], ["Ga", 0.5, 0.5, 0.1112], ["Ga", 0.6667, 0.8333, 0.1112], ["Ga", 0.5, 0.0, 0.1112], ["Ga", 0.6667, 0.3333, 0.1112], ["Ga", 0.8333, 0.6667, 0.1112], ["Ga", 0.8333, 0.1667, 0.1112], ["N", 0.1667, 0.6667, 0.1249], ["N", 0.3333, 1.0, 0.1249], ["N", 0.1667, 0.1667, 0.1249], ["N", 0.3333, 0.5, 0.1249], ["N", 0.5, 0.8333, 0.1249], ["N", 0.5, 0.3333, 0.1249], ["N", 0.6667, 0.6667, 0.1249], ["N", 0.8333, 1.0, 0.1249], ["N", 0.6667, 0.1667, 0.1249], ["N", 0.8333, 0.5, 0.1249], ["N", 0.0, 0.8333, 0.1249], ["N", 1.0, 0.3333, 0.1249], ["Ga", 0.1667, 0.6667, 0.1667], ["Ga", 0.3333, 1.0, 0.1667], ["Ga", 0.1667, 0.1667, 0.1667], ["Ga", 0.3333, 0.5, 0.1667], ["Ga", 0.5, 0.8333, 0.1667], ["Ga", 0.5, 0.3333, 0.1667], ["Ga", 0.6667, 0.6667, 0.1667], ["Ga", 0.8333, 1.0, 0.1667], ["Ga", 0.6667, 0.1667, 0.1667], ["Ga", 0.8333, 0.5, 0.1667], ["Ga", 0.0, 0.8333, 0.1667], ["Ga", 1.0, 0.3333, 0.1667], ["N", 0.0, 0.5, 0.1804], ["N", 0.1667, 0.8333, 0.1804], ["N", 0.0, 0.0, 0.1804], ["N", 0.1667, 0.3333, 0.1804], ["N", 0.3333, 0.6667, 0.1804], ["N", 0.3333, 0.1667, 0.1804], ["N", 0.5, 0.5, 0.1804], ["N", 0.6667, 0.8333, 0.1804], ["N", 0.5, 0.0, 0.1804], ["N", 0.6667, 0.3333, 0.1804], ["N", 0.8333, 0.6667, 0.1804], ["N", 0.8333, 0.1667, 0.1804], ["Ga", 0.0, 0.5, 0.2223], ["Ga", 0.1667, 0.8333, 0.2223], ["Ga", 0.0, 0.0, 0.2223], ["Ga", 0.1667, 0.3333, 0.2223], ["Ga", 0.3333, 0.6667, 0.2223], ["Ga", 0.3333, 0.1667, 0.2223], ["Ga", 0.5, 0.5, 0.2223], ["Ga", 0.6667, 0.8333, 0.2223], ["Ga", 0.5, 0.0, 0.2223], ["Ga", 0.6667, 0.3333, 0.2223], ["Ga", 0.8333, 0.6667, 0.2223], ["Ga", 0.8333, 0.1667, 0.2223], ["N", 0.1667, 0.6667, 0.236], ["N", 0.3333, 1.0, 0.236], ["N", 0.1667, 0.1667, 0.236], ["N", 0.3333, 0.5, 0.236], ["N", 0.5, 0.8333, 0.236], ["N", 0.5, 0.3333, 0.236], ["N", 0.6667, 0.6667, 0.236], ["N", 0.8333, 1.0, 0.236], ["N", 0.6667, 0.1667, 0.236], ["N", 0.8333, 0.5, 0.236], ["N", 0.0, 0.8333, 0.236], ["N", 1.0, 0.3333, 0.236], ["H", 0.3333, 1.0, 0.2578], ["H", 0.1667, 0.1667, 0.2578], ["H", 0.3333, 0.5, 0.2578], ["H", 0.5, 0.8333, 0.2578], ["H", 0.6667, 0.6667, 0.2578], ["H", 0.6667, 0.1667, 0.2578], ["H", 0.8333, 0.5, 0.2578], ["H", 0.0, 0.8333, 0.2578], ["H", 1.0, 0.3333, 0.2578], ["O", 0.1377, 0.3261, 0.6395], ["Sc", 0.8467, 0.5042, 0.7131], ["Sc", 0.1759, 0.502, 0.9384], ["O", 0.9952, 0.0063, 0.641], ["O", 0.2347, 0.8621, 0.7452], ["O", 0.9084, 0.4014, 0.7938], ["O", 0.6606, 0.7498, 0.7642], ["O", 0.0168, 0.758, 0.7946], ["O", 0.006, 0.8455, 0.9142], ["O", 0.2378, 0.5969, 0.7696], ["O", 0.3253, 0.3295, 0.6883], ["Sc", 0.812, 0.3774, 0.8336], ["O", 0.6774, 0.8348, 0.96], ["Sc", 0.3086, 0.5353, 0.8208], ["O", 0.0018, 0.5303, 0.7422], ["O", 0.0061, 0.5075, 0.9594], ["O", 0.5205, 0.3731, 0.9113], ["O", 0.8619, 0.2334, 0.8487], ["O", 0.1706, 0.6574, 0.9124], ["Sc", 0.4064, 0.86, 0.8283], ["Sc", 0.1728, 0.184, 0.6598], ["O", 0.3046, 0.9421, 0.8101], ["O", 0.1779, 0.837, 0.9582], ["O", 0.8224, 0.344, 0.6859], ["Nd", 0.3291, 0.3389, 0.8743], ["Sc", 0.7107, 0.5242, 0.8826], ["O", 0.1339, 0.8481, 0.6385], ["Sc", 0.9507, 0.9281, 0.8728], ["O", 0.6963, 0.1553, 0.9077], ["Sc", 0.2335, 0.0425, 0.836], ["O", 0.508, 0.505, 0.9627], ["O", 0.411, 0.4769, 0.7834], ["O", 0.189, 0.1827, 0.9162], ["Sc", 0.4915, 0.3154, 0.6733], ["O", 0.2569, 0.1239, 0.7437], ["O", 0.8343, 0.6758, 0.6382], ["Sc", 0.9779, 0.8326, 0.6658], ["Sc", 0.3527, 0.8461, 0.9322], ["O", 0.8421, 0.1699, 0.9586], ["O", 0.8085, 0.706, 0.8587], ["O", 0.5049, 0.988, 0.6425], ["O", 0.4711, 0.7393, 0.8063], ["O", 0.6776, 0.0095, 0.6892], ["O", 0.1352, 0.5002, 0.6922], ["Sc", 0.3085, 0.0028, 0.7112], ["O", 0.1712, 0.3341, 0.9614], ["O", 0.1689, 0.4031, 0.8544], ["O", 0.3885, 0.6289, 0.7218], ["O", 0.3374, 0.4952, 0.916], ["Sc", 0.2491, 0.4289, 0.7094], ["O", 0.005, 0.0076, 0.9595], ["Nd", 0.1773, 0.6865, 0.6582], ["O", 0.1114, 0.1267, 0.858], ["Sc", 0.6681, 0.0007, 0.937], ["Sc", 0.0122, 0.1731, 0.933], ["O", 0.3127, 0.8214, 0.6965], ["O", 0.8509, 0.0, 0.9094], ["O", 0.6864, 0.8495, 0.6421], ["Sc", 0.1615, 0.9422, 0.7743], ["O", 0.3518, 0.0064, 0.9116], ["O", 0.8311, 0.5094, 0.9145], ["Sc", 0.4511, 0.6526, 0.7639], ["Sc", 0.0623, 0.4125, 0.7691], ["Sc", 0.6702, 0.4943, 0.9425], ["O", 0.5465, 0.0107, 0.8567], ["Sc", 0.3477, 0.3343, 0.941], ["O", 0.8337, 0.9757, 0.8471], ["O", 0.3436, 0.6694, 0.9598], ["O", 0.1878, 0.1107, 0.8002], ["O", 0.6399, 0.319, 0.6397], ["O", 0.8484, 0.6741, 0.9612], ["O", 0.7962, 0.5965, 0.7447], ["O", 0.9768, 0.4836, 0.6383], ["O", 0.6715, 0.4767, 0.6874], ["O", 0.9854, 0.9335, 0.7511], ["Sc", 0.1958, 0.0133, 0.9332], ["O", 0.5166, 0.8363, 0.9144], ["Sc", 0.9858, 0.3356, 0.6667], ["Sc", 0.6431, 0.1463, 0.6677], ["O", 0.0858, 0.8755, 0.8557], ["Sc", 0.5095, 0.6673, 0.9325], ["Sc", 0.1307, 0.5451, 0.8732], ["O", 0.3876, 0.1746, 0.8595], ["Sc", 0.0112, 0.6759, 0.9335], ["O", 0.6681, 0.3466, 0.8642], ["Nd", 0.51, 0.7912, 0.6767], ["Sc", 0.8972, 0.5713, 0.7775], ["Sc", 0.0237, 0.2113, 0.835], ["Sc", 0.8344, 0.3311, 0.9322], ["O", 0.8263, 0.1687, 0.6421], ["O", 0.1503, 0.0094, 0.6902], ["O", 0.3606, 0.6664, 0.6391], ["Sc", 0.808, 0.7804, 0.7365], ["O", 0.3263, 0.1664, 0.9621], ["Sc", 0.0777, 0.0854, 0.7222], ["O", 0.1362, 0.3345, 0.8006], ["O", 0.508, 0.9819, 0.9606], ["O", 0.346, 0.2152, 0.6392], ["Sc", 0.2578, 0.2754, 0.7747], ["Nd", 0.6564, 0.6758, 0.8159], ["Sc", 0.7397, 0.0585, 0.87], ["O", 0.4872, 0.1537, 0.6924], ["O", 0.779, 0.5382, 0.8137], ["Sc", 0.21, 0.6818, 0.7313], ["O", 0.9658, 0.6565, 0.6857], ["O", 0.2681, 0.6755, 0.8454], ["Sc", 0.9673, 0.7004, 0.8361], ["O", 0.1391, 0.2996, 0.7429], ["O", 0.0184, 0.1822, 0.6883], ["O", 0.68, 0.6593, 0.916], ["O", 0.9651, 0.5378, 0.8555], ["O", 0.0159, 0.3476, 0.9144], ["Sc", 0.8424, 0.8355, 0.9367], ["Sc", 0.8352, 0.0092, 0.6674], ["Sc", 0.8048, 0.4974, 0.6555], ["O", 0.6959, 0.3444, 0.9612], ["O", 0.8535, 0.8708, 0.6957], ["O", 0.4647, 0.5274, 0.8427], ["Sc", 0.5183, 0.1511, 0.8839]]}, "structure_after_r2scan": {"lattice_angstrom": [[9.567, 5.524, 0.0], [-9.567, 5.524, 0.0], [0.0, 0.0, 46.729]], "sites_fractional": [["Ga", 0.9955, 0.4943, 0.5988], ["Ga", 0.1624, 0.8381, 0.6005], ["Ga", 0.9965, 0.998, 0.601], ["Ga", 0.161, 0.3296, 0.6009], ["Ga", 0.3388, 0.6674, 0.6007], ["Ga", 0.3334, 0.1675, 0.6011], ["Ga", 0.4982, 0.4987, 0.593], ["Ga", 0.6662, 0.8351, 0.6036], ["Ga", 0.4987, 0.995, 0.6037], ["Ga", 0.6601, 0.3254, 0.5998], ["Ga", 0.8333, 0.6689, 0.5996], ["Ga", 0.8309, 0.1644, 0.6022], ["N", 0.1666, 0.6671, 0.5882], ["N", 0.3349, 0.0011, 0.5879], ["N", 0.1649, 0.1644, 0.587], ["N", 0.3293, 0.4962, 0.5865], ["N", 0.502, 0.8332, 0.587], ["N", 0.4988, 0.3322, 0.5856], ["N", 0.6647, 0.6682, 0.587], ["N", 0.8313, 0.9991, 0.5875], ["N", 0.664, 0.162, 0.5873], ["N", 0.828, 0.4969, 0.5868], ["N", 0.9967, 0.8343, 0.5856], ["N", 0.996, 0.3291, 0.5861], ["Ga", 0.1669, 0.6673, 0.5456], ["Ga", 0.3345, 0.0002, 0.5458], ["Ga", 0.1661, 0.1659, 0.5454], ["Ga", 0.3306, 0.4994, 0.5442], ["Ga", 0.5012, 0.8345, 0.5457], ["Ga", 0.4998, 0.3314, 0.5438], ["Ga", 0.6683, 0.6696, 0.5445], ["Ga", 0.8331, 0.0002, 0.5458], ["Ga", 0.6664, 0.1649, 0.5456], ["Ga", 0.8324, 0.4994, 0.545], ["Ga", 0.0002, 0.8344, 0.5446], ["Ga", 0.9987, 0.3317, 0.5449], ["N", 0.0, 0.5, 0.5312], ["N", 0.1667, 0.8333, 0.5312], ["N", 0.0, 0.0, 0.5312], ["N", 0.1667, 0.3333, 0.5312], ["N", 0.3333, 0.6667, 0.5312], ["N", 0.3333, 0.1667, 0.5312], ["N", 0.5, 0.5, 0.5312], ["N", 0.6667, 0.8333, 0.5312], ["N", 0.5, 0.0, 0.5312], ["N", 0.6667, 0.3333, 0.5312], ["N", 0.8333, 0.6667, 0.5312], ["N", 0.8333, 0.1667, 0.5312], ["Ga", 0.0, 0.5, 0.4893], ["Ga", 0.1667, 0.8333, 0.4893], ["Ga", 0.0, 0.0, 0.4893], ["Ga", 0.1667, 0.3333, 0.4893], ["Ga", 0.3333, 0.6667, 0.4893], ["Ga", 0.3333, 0.1667, 0.4893], ["Ga", 0.5, 0.5, 0.4893], ["Ga", 0.6667, 0.8333, 0.4893], ["Ga", 0.5, 0.0, 0.4893], ["Ga", 0.6667, 0.3333, 0.4893], ["Ga", 0.8333, 0.6667, 0.4893], ["Ga", 0.8333, 0.1667, 0.4893], ["N", 0.1667, 0.6667, 0.4756], ["N", 0.3333, 1.0, 0.4756], ["N", 0.1667, 0.1667, 0.4756], ["N", 0.3333, 0.5, 0.4756], ["N", 0.5, 0.8333, 0.4756], ["N", 0.5, 0.3333, 0.4756], ["N", 0.6667, 0.6667, 0.4756], ["N", 0.8333, 1.0, 0.4756], ["N", 0.6667, 0.1667, 0.4756], ["N", 0.8333, 0.5, 0.4756], ["N", 0.0, 0.8333, 0.4756], ["N", 1.0, 0.3333, 0.4756], ["Ga", 0.1667, 0.6667, 0.4337], ["Ga", 0.3333, 1.0, 0.4337], ["Ga", 0.1667, 0.1667, 0.4337], ["Ga", 0.3333, 0.5, 0.4337], ["Ga", 0.5, 0.8333, 0.4337], ["Ga", 0.5, 0.3333, 0.4337], ["Ga", 0.6667, 0.6667, 0.4337], ["Ga", 0.8333, 1.0, 0.4337], ["Ga", 0.6667, 0.1667, 0.4337], ["Ga", 0.8333, 0.5, 0.4337], ["Ga", 0.0, 0.8333, 0.4337], ["Ga", 1.0, 0.3333, 0.4337], ["N", 0.0, 0.5, 0.42], ["N", 0.1667, 0.8333, 0.42], ["N", 0.0, 0.0, 0.42], ["N", 0.1667, 0.3333, 0.42], ["N", 0.3333, 0.6667, 0.42], ["N", 0.3333, 0.1667, 0.42], ["N", 0.5, 0.5, 0.42], ["N", 0.6667, 0.8333, 0.42], ["N", 0.5, 0.0, 0.42], ["N", 0.6667, 0.3333, 0.42], ["N", 0.8333, 0.6667, 0.42], ["N", 0.8333, 0.1667, 0.42], ["Ga", 0.0, 0.5, 0.3781], ["Ga", 0.1667, 0.8333, 0.3781], ["Ga", 0.0, 0.0, 0.3781], ["Ga", 0.1667, 0.3333, 0.3781], ["Ga", 0.3333, 0.6667, 0.3781], ["Ga", 0.3333, 0.1667, 0.3781], ["Ga", 0.5, 0.5, 0.3781], ["Ga", 0.6667, 0.8333, 0.3781], ["Ga", 0.5, 0.0, 0.3781], ["Ga", 0.6667, 0.3333, 0.3781], ["Ga", 0.8333, 0.6667, 0.3781], ["Ga", 0.8333, 0.1667, 0.3781], ["N", 0.1667, 0.6667, 0.3644], ["N", 0.3333, 1.0, 0.3644], ["N", 0.1667, 0.1667, 0.3644], ["N", 0.3333, 0.5, 0.3644], ["N", 0.5, 0.8333, 0.3644], ["N", 0.5, 0.3333, 0.3644], ["N", 0.6667, 0.6667, 0.3644], ["N", 0.8333, 1.0, 0.3644], ["N", 0.6667, 0.1667, 0.3644], ["N", 0.8333, 0.5, 0.3644], ["N", 0.0, 0.8333, 0.3644], ["N", 1.0, 0.3333, 0.3644], ["H", 0.3333, 1.0, 0.3426], ["H", 0.1667, 0.1667, 0.3426], ["H", 0.3333, 0.5, 0.3426], ["H", 0.5, 0.8333, 0.3426], ["H", 0.6667, 0.6667, 0.3426], ["H", 0.6667, 0.1667, 0.3426], ["H", 0.8333, 0.5, 0.3426], ["H", 0.0, 0.8333, 0.3426], ["H", 1.0, 0.3333, 0.3426], ["Ga", 0.9997, 0.5017, 0.9992], ["Ga", 0.1695, 0.8347, 0.9985], ["Ga", 0.0027, 0.003, 0.9993], ["Ga", 0.1667, 0.3329, 0.0011], ["Ga", 0.3363, 0.6686, 0.9994], ["Ga", 0.3343, 0.1659, 0.0007], ["Ga", 0.5013, 0.5015, 0.0023], ["Ga", 0.6679, 0.8338, 1.0], ["Ga", 0.5007, 0.9987, 0.9995], ["Ga", 0.6694, 0.332, 0.0002], ["Ga", 0.8377, 0.6691, 0.0009], ["Ga", 0.8347, 0.1678, 0.9991], ["N", 0.1683, 0.668, 0.0128], ["N", 0.3348, 0.999, 0.0134], ["N", 0.1673, 0.1672, 0.0143], ["N", 0.3335, 0.5011, 0.0141], ["N", 0.5017, 0.8326, 0.0139], ["N", 0.5025, 0.3334, 0.0139], ["N", 0.6701, 0.6688, 0.014], ["N", 0.835, 0.0015, 0.0132], ["N", 0.6677, 0.1652, 0.0134], ["N", 0.8351, 0.5014, 0.014], ["N", 0.0046, 0.8369, 0.0132], ["N", 0.9997, 0.3348, 0.0133], ["Ga", 0.1669, 0.667, 0.0549], ["Ga", 0.3334, 0.9994, 0.0552], ["Ga", 0.1664, 0.1665, 0.0557], ["Ga", 0.333, 0.5005, 0.0557], ["Ga", 0.5002, 0.8332, 0.0554], ["Ga", 0.5005, 0.333, 0.0556], ["Ga", 0.6676, 0.6676, 0.0558], ["Ga", 0.8337, 0.0004, 0.0551], ["Ga", 0.6668, 0.1662, 0.0552], ["Ga", 0.8338, 0.5002, 0.0555], ["Ga", 0.0013, 0.8343, 0.0552], ["Ga", 0.9995, 0.3335, 0.0552], ["N", 0.0, 0.5, 0.0693], ["N", 0.1667, 0.8333, 0.0693], ["N", 0.0, 0.0, 0.0693], ["N", 0.1667, 0.3333, 0.0693], ["N", 0.3333, 0.6667, 0.0693], ["N", 0.3333, 0.1667, 0.0693], ["N", 0.5, 0.5, 0.0693], ["N", 0.6667, 0.8333, 0.0693], ["N", 0.5, 0.0, 0.0693], ["N", 0.6667, 0.3333, 0.0693], ["N", 0.8333, 0.6667, 0.0693], ["N", 0.8333, 0.1667, 0.0693], ["Ga", 0.0, 0.5, 0.1112], ["Ga", 0.1667, 0.8333, 0.1112], ["Ga", 0.0, 0.0, 0.1112], ["Ga", 0.1667, 0.3333, 0.1112], ["Ga", 0.3333, 0.6667, 0.1112], ["Ga", 0.3333, 0.1667, 0.1112], ["Ga", 0.5, 0.5, 0.1112], ["Ga", 0.6667, 0.8333, 0.1112], ["Ga", 0.5, 0.0, 0.1112], ["Ga", 0.6667, 0.3333, 0.1112], ["Ga", 0.8333, 0.6667, 0.1112], ["Ga", 0.8333, 0.1667, 0.1112], ["N", 0.1667, 0.6667, 0.1249], ["N", 0.3333, 1.0, 0.1249], ["N", 0.1667, 0.1667, 0.1249], ["N", 0.3333, 0.5, 0.1249], ["N", 0.5, 0.8333, 0.1249], ["N", 0.5, 0.3333, 0.1249], ["N", 0.6667, 0.6667, 0.1249], ["N", 0.8333, 1.0, 0.1249], ["N", 0.6667, 0.1667, 0.1249], ["N", 0.8333, 0.5, 0.1249], ["N", 0.0, 0.8333, 0.1249], ["N", 1.0, 0.3333, 0.1249], ["Ga", 0.1667, 0.6667, 0.1667], ["Ga", 0.3333, 1.0, 0.1667], ["Ga", 0.1667, 0.1667, 0.1667], ["Ga", 0.3333, 0.5, 0.1667], ["Ga", 0.5, 0.8333, 0.1667], ["Ga", 0.5, 0.3333, 0.1667], ["Ga", 0.6667, 0.6667, 0.1667], ["Ga", 0.8333, 1.0, 0.1667], ["Ga", 0.6667, 0.1667, 0.1667], ["Ga", 0.8333, 0.5, 0.1667], ["Ga", 0.0, 0.8333, 0.1667], ["Ga", 1.0, 0.3333, 0.1667], ["N", 0.0, 0.5, 0.1804], ["N", 0.1667, 0.8333, 0.1804], ["N", 0.0, 0.0, 0.1804], ["N", 0.1667, 0.3333, 0.1804], ["N", 0.3333, 0.6667, 0.1804], ["N", 0.3333, 0.1667, 0.1804], ["N", 0.5, 0.5, 0.1804], ["N", 0.6667, 0.8333, 0.1804], ["N", 0.5, 0.0, 0.1804], ["N", 0.6667, 0.3333, 0.1804], ["N", 0.8333, 0.6667, 0.1804], ["N", 0.8333, 0.1667, 0.1804], ["Ga", 0.0, 0.5, 0.2223], ["Ga", 0.1667, 0.8333, 0.2223], ["Ga", 0.0, 0.0, 0.2223], ["Ga", 0.1667, 0.3333, 0.2223], ["Ga", 0.3333, 0.6667, 0.2223], ["Ga", 0.3333, 0.1667, 0.2223], ["Ga", 0.5, 0.5, 0.2223], ["Ga", 0.6667, 0.8333, 0.2223], ["Ga", 0.5, 0.0, 0.2223], ["Ga", 0.6667, 0.3333, 0.2223], ["Ga", 0.8333, 0.6667, 0.2223], ["Ga", 0.8333, 0.1667, 0.2223], ["N", 0.1667, 0.6667, 0.236], ["N", 0.3333, 1.0, 0.236], ["N", 0.1667, 0.1667, 0.236], ["N", 0.3333, 0.5, 0.236], ["N", 0.5, 0.8333, 0.236], ["N", 0.5, 0.3333, 0.236], ["N", 0.6667, 0.6667, 0.236], ["N", 0.8333, 1.0, 0.236], ["N", 0.6667, 0.1667, 0.236], ["N", 0.8333, 0.5, 0.236], ["N", 0.0, 0.8333, 0.236], ["N", 1.0, 0.3333, 0.236], ["H", 0.3333, 1.0, 0.2578], ["H", 0.1667, 0.1667, 0.2578], ["H", 0.3333, 0.5, 0.2578], ["H", 0.5, 0.8333, 0.2578], ["H", 0.6667, 0.6667, 0.2578], ["H", 0.6667, 0.1667, 0.2578], ["H", 0.8333, 0.5, 0.2578], ["H", 0.0, 0.8333, 0.2578], ["H", 1.0, 0.3333, 0.2578], ["O", 0.138, 0.3173, 0.6395], ["Sc", 0.8453, 0.494, 0.7129], ["Sc", 0.1702, 0.5, 0.9379], ["O", 0.9948, 0.9974, 0.641], ["O", 0.2347, 0.8518, 0.7449], ["O", 0.909, 0.3921, 0.794], ["O", 0.6599, 0.737, 0.7654], ["O", 0.0159, 0.7466, 0.7936], ["O", 0.0002, 0.8444, 0.9137], ["O", 0.2358, 0.5825, 0.7689], ["O", 0.3252, 0.3209, 0.6886], ["Sc", 0.8056, 0.3727, 0.8333], ["O", 0.6719, 0.8328, 0.9599], ["Sc", 0.2973, 0.5267, 0.8205], ["O", 0.001, 0.5183, 0.7418], ["O", 0.0017, 0.507, 0.9592], ["O", 0.5129, 0.3744, 0.9106], ["O", 0.8542, 0.2329, 0.8493], ["O", 0.1642, 0.6554, 0.9122], ["Sc", 0.4041, 0.8532, 0.8283], ["Sc", 0.1726, 0.1745, 0.6602], ["O", 0.3012, 0.935, 0.8106], ["O", 0.172, 0.8354, 0.958], ["O", 0.824, 0.3365, 0.6852], ["Nd", 0.3115, 0.331, 0.8747], ["Sc", 0.6989, 0.5203, 0.8821], ["O", 0.1357, 0.8388, 0.639], ["Sc", 0.9442, 0.9271, 0.8719], ["O", 0.6898, 0.1542, 0.9079], ["Sc", 0.2296, 0.0386, 0.8361], ["O", 0.503, 0.5034, 0.9625], ["O", 0.4158, 0.4703, 0.7824], ["O", 0.1826, 0.1811, 0.916], ["Sc", 0.491, 0.3071, 0.6733], ["O", 0.2581, 0.1143, 0.7433], ["O", 0.8356, 0.6692, 0.6384], ["Sc", 0.98, 0.8256, 0.6663], ["Sc", 0.3464, 0.8439, 0.9318], ["O", 0.8365, 0.1689, 0.9587], ["O", 0.7906, 0.6967, 0.8562], ["O", 0.5103, 0.9861, 0.6424], ["O", 0.4635, 0.7283, 0.8059], ["O", 0.6799, 0.0064, 0.6897], ["O", 0.1371, 0.4911, 0.6923], ["Sc", 0.3082, 0.9956, 0.7112], ["O", 0.1666, 0.3333, 0.9613], ["O", 0.1564, 0.398, 0.8542], ["O", 0.3946, 0.6306, 0.7209], ["O", 0.3305, 0.4918, 0.9155], ["Sc", 0.2564, 0.4267, 0.7098], ["O", 0.9997, 0.0059, 0.9595], ["Nd", 0.1687, 0.6724, 0.659], ["O", 0.1074, 0.125, 0.8577], ["Sc", 0.6621, 0.999, 0.9369], ["Sc", 0.0059, 0.1711, 0.9331], ["O", 0.3085, 0.8129, 0.6954], ["O", 0.8433, 0.9985, 0.9099], ["O", 0.6809, 0.8407, 0.6425], ["Sc", 0.162, 0.933, 0.7745], ["O", 0.3445, 0.0029, 0.9114], ["O", 0.824, 0.5074, 0.9142], ["Sc", 0.4517, 0.6489, 0.7638], ["Sc", 0.0591, 0.3991, 0.7686], ["Sc", 0.6654, 0.4937, 0.9421], ["O", 0.54, 0.0086, 0.8569], ["Sc", 0.3433, 0.3325, 0.9404], ["O", 0.8355, 0.9858, 0.8475], ["O", 0.3385, 0.6667, 0.9595], ["O", 0.188, 0.1022, 0.7995], ["O", 0.6407, 0.314, 0.6395], ["O", 0.8432, 0.673, 0.9609], ["O", 0.7995, 0.5906, 0.744], ["O", 0.9774, 0.4753, 0.6382], ["O", 0.6725, 0.4659, 0.6875], ["O", 0.9861, 0.9272, 0.7512], ["Sc", 0.19, 0.0113, 0.9329], ["O", 0.5114, 0.8348, 0.9143], ["Sc", 0.9884, 0.3256, 0.6669], ["Sc", 0.6476, 0.1438, 0.6681], ["O", 0.0726, 0.8706, 0.8541], ["Sc", 0.5036, 0.6653, 0.932], ["Sc", 0.1222, 0.5429, 0.8726], ["O", 0.38, 0.1752, 0.86], ["Sc", 0.0046, 0.6735, 0.9329], ["O", 0.6622, 0.3448, 0.864], ["Nd", 0.5029, 0.7962, 0.6762], ["Sc", 0.8975, 0.5603, 0.7767], ["Sc", 0.0131, 0.2062, 0.8351], ["Sc", 0.8279, 0.3294, 0.9318], ["O", 0.8274, 0.1612, 0.6421], ["O", 0.1505, 0.0023, 0.6899], ["O", 0.354, 0.6647, 0.6395], ["Sc", 0.8082, 0.7732, 0.7371], ["O", 0.3211, 0.1651, 0.9619], ["Sc", 0.0783, 0.0784, 0.7223], ["O", 0.1358, 0.3254, 0.8004], ["O", 0.5018, 0.9793, 0.9606], ["O", 0.3462, 0.2099, 0.6391], ["Sc", 0.259, 0.2677, 0.7747], ["Nd", 0.6332, 0.6366, 0.8137], ["Sc", 0.7333, 0.059, 0.8706], ["O", 0.4872, 0.1459, 0.6923], ["O", 0.7711, 0.5258, 0.8115], ["Sc", 0.2086, 0.6719, 0.7309], ["O", 0.9658, 0.6468, 0.6857], ["O", 0.2624, 0.67, 0.8451], ["Sc", 0.954, 0.695, 0.8346], ["O", 0.1414, 0.2914, 0.7425], ["O", 0.0166, 0.1715, 0.688], ["O", 0.6756, 0.6591, 0.9158], ["O", 0.9579, 0.5373, 0.8546], ["O", 0.0092, 0.3449, 0.9145], ["Sc", 0.8369, 0.8347, 0.9363], ["Sc", 0.8322, 0.9975, 0.6678], ["Sc", 0.806, 0.4902, 0.6556], ["O", 0.6904, 0.3441, 0.9611], ["O", 0.8556, 0.8633, 0.6961], ["O", 0.4458, 0.5067, 0.8421], ["Sc", 0.5117, 0.1503, 0.8834]]}, "definitions": "The barrier for holes is the channel's valence edge less the insulator's, and that for electrons is the insulator's conduction edge less the channel's. By our own rule, the glass's valence edge passes over one filled level for every 20 anions, which in oxides usually puts it 0.2 to 0.7 eV under the highest, and with nitrogen can put it further. Its conduction edge passes over up to as many empty levels that are spread over fewer than ten atoms.", "run_times": ["r²SCAN and HSE06 on the channel's crystal in our DFT code (4 atoms): 11 s on 16 vCPUs (Intel Xeon).", "melt, quench and vibrations of the glass with PET-MAD, 6 runs (105 atoms): 1,794 to 2,549 s each on 4 vCPUs (AMD EPYC).", "r²SCAN relaxation of the glass in our DFT code, 6 runs (105 atoms): 248 to 727 s each on 16 vCPUs (Intel Xeon).", "levels of the glass in our DFT code, once with HSE06 and twice with dielectric-dependent PBE0, 6 runs (105 atoms): 400 to 951 s each on 16 vCPUs (Intel Xeon).", "melt and quench of the insulator on the channel with PET-MAD, 10 runs (287 atoms): 854 to 2,397 s each on 16 vCPUs (AMD EPYC, Intel Xeon).", "r²SCAN relaxation of the stack in our DFT code, 10 runs (377 atoms): 434 to 1,549 s each on 16 vCPUs (Intel Xeon)."]}